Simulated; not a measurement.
{"formula": "Nb6MoSn", "space_group": "Pm-3", "property": "relaxed structure and formation energy", "method": {"name": "r²SCAN", "program": "dft", "known_error": "On alloys and other crystals with few anions or none in our tests, it missed measured formation enthalpies by 0.05 eV per atom and volumes by 1.5% on average. Its competing phases and elements may have used any of our builds. Put on one zero, their energies agreed within 0.13 meV per atom in nine of ten, but about one magnetic run in fifty ended in another state."}, "notes": ["A learned potential took the relaxation's first steps, and DFT finished it. No distortion of lower symmetry was looked for, except any that an order of spins or orbitals brings, so the crystal may be unstable against one.", "The values with spin–orbit coupling rest on a further run, with no atom moved. All the others leave it out.", "The hull is built from a list of measured and predicted phases of these elements, in the same method. Most of those were relaxed by a learned potential and then loosely by DFT, which in a few left the potential's cell as it was.", "In our tests the cohesive energies of 22 transition metals missed by 0.4 eV per atom on average, and a compound carries its elements' errors in proportion.", "The states at the Fermi level are averaged over about 0.1 eV.", "The formation energy is relative to bcc Nb, bcc Mo and grey Sn.", "Our list of phases has no other structure of this formula, so none was compared.", "r²SCAN puts grey tin, the reference for Sn, about 0.1 eV per atom too far below white tin, the metal (against the real difference in Mehl et al., arXiv:2010.07168). So a metal's formation energy can be about 0.1 eV too high for each Sn atom, as our fit to measured intermetallics also finds, with a wide scatter. That changes its energy above the hull only where elemental Sn is a competing phase."], "structure": {"cell": {"a": 5.252}, "sites": [["Nb", "6f", 0.2402, 0, 0.5], ["Mo", "1a", 0, 0, 0], ["Sn", "1b", 0.5, 0.5, 0.5]], "relaxed_in": "r²SCAN", "before_relaxation": {"source": "a calculated one from the Alexandria database", "space_group": "Pm-3", "cell": {"a": 5.276}, "sites": [["Nb", "6f", 0.2421, 0, 0.5], ["Mo", "1a", 0, 0, 0], ["Sn", "1b", 0.5, 0.5, 0.5]]}}, "values": {"formation_energy_eV_per_atom": -0.13, "energy_above_hull_meV_per_atom": 23, "cohesive_energy_eV_per_atom": 6.07, "band_gap_eV": 0.0, "states_at_fermi_level_per_eV_per_atom": 0.63, "unenhanced_sommerfeld_coefficient_mJ_per_K2_per_mol_of_atoms": 1.49, "density_g_per_cm3": 8.85, "volume_Å3_per_atom": 18.11, "magnetic_order": "none", "formation_energy_with_spin_orbit_eV_per_atom": -0.131, "band_gap_with_spin_orbit_eV": 0.0, "states_at_fermi_level_with_spin_orbit_per_eV_per_atom": 0.64, "dimensions_of_bonding": 3, "is_polar": false, "nearest_neighbours_Å": {"Nb–Nb": 2.52, "Nb–Mo": 2.91, "Nb–Sn": 2.96}, "neighbours": {"Nb": "10 Nb (1 at 2.52, 1 at 2.73 and 8 at 3.22 Å), 2 Mo at 2.91 Å and 2 Sn at 2.96 Å", "Mo": "12 Nb at 2.91 Å [distorted icosahedron]", "Sn": "12 Nb at 2.96 Å [icosahedron]"}, "lowest_mixture_of_other_formulas": [{"formula": "Nb12MoSn3", "space_group": "Pmmm", "share_of_atoms": 0.667, "formation_energy_eV_per_atom": -0.193, "structure_is_from": "Alexandria"}, {"formula": "Nb2Mo", "space_group": "I4/mmm", "share_of_atoms": 0.25, "formation_energy_eV_per_atom": -0.1, "structure_is_from": "Alexandria"}, {"formula": "Nb", "share_of_atoms": 0.083}], "energy_above_that_mixture_meV_per_atom": 23}, "notes_on_the_results": {"notes": ["No lower state came from starting with parallel or opposed spins."]}, "run_times": {"relaxation_and_ground_state": ["The learned potential PET-MAD, first guess at the structure, which DFT may not use (8 atoms): 10 s on 4 vCPUs (Intel Xeon).", "r²SCAN single point, 8 runs: from 4 s (8 atoms, 250 k-points, light settings) to 12 s (16 atoms, 5×5×5 k-mesh, spin-polarised, light settings) on 4 vCPUs (AMD EPYC), summing to 69 s.", "r²SCAN single point, 2 runs (16 atoms, 128 k-points, spin-polarised, light settings): 12 to 14 s each on 16 vCPUs (AMD EPYC).", "r²SCAN relaxation (8 atoms, 250 k-points, 5 steps): 13 s on 4 vCPUs (AMD EPYC).", "r²SCAN single point with band energies (8 atoms, 432 k-points, bands at 100 k-points): 13 s on 4 vCPUs (AMD EPYC).", "r²SCAN single point with density of states (8 atoms, 128 k-points, 1,024-point k-mesh for the density of states): 9 s on 4 vCPUs (AMD EPYC).", "r²SCAN+SOC single point with density of states (8 atoms, 128 k-points, 1,024-point k-mesh for the density of states): 11 s on 16 vCPUs (AMD EPYC).", "Together these used 17 vCPU-minutes."]}}